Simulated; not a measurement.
{"formula": "Sr2Ir4SnGe3", "space_group": "P-4m2", "property": "plasma frequency and Fermi velocity", "method": {"name": "r²SCAN", "program": "The DFT code and BoltzTraP2 26.3.1", "known_error": "In our tests on 28 metals, its plasma frequencies missed the measured ones by 13% in the median and were mostly too high, most of all in the magnets Fe and FeSn, at 1.7 and 2.6 times the measured."}, "notes": ["BoltzTraP2 interpolated the bands from 252 irreducible k-points. The sums over the Fermi surface are at 300 K, without spin–orbit coupling. The plasma frequency is Drude's, unscreened. All electrons are taken to have one mean free path λ, which isn't calculated. Correlations that make electrons heavier are left out."], "values": {"plasma_frequency_eV": 3.63, "rms_fermi_velocity_1e5_m_per_s": 4.85, "resistivity_times_mean_free_path_1e-16_ohm_m2": 19.3, "lowest_plasma_frequency_eV": 1.83, "highest_plasma_frequency_eV": 4.25, "resistivity_times_mean_free_path_along_best_axis_1e-16_ohm_m2": 14.1, "resistivity_times_mean_free_path_along_worst_axis_1e-16_ohm_m2": 71.1}, "structure": {"cell": {"a": 4.317, "c": 10.49}, "sites": [["Sr", "2g", 0, 0.5, 0.243], ["Ir", "1a", 0, 0, 0], ["Ir", "1b", 0.5, 0.5, 0], ["Ir", "2g", 0, 0.5, 0.6379], ["Sn", "1c", 0.5, 0.5, 0.5], ["Ge", "1d", 0, 0, 0.5], ["Ge", "2g", 0, 0.5, 0.8777]], "relaxed_in": "r²SCAN", "starting_structure": "a calculated one from the Alexandria database"}, "ground_state": {"method": "r²SCAN", "program": "dft", "energy_above_hull_meV_per_atom": 58, "magnetic_order": "none"}, "notes_on_the_results": {"notes": ["The plasma frequency is 4.25 eV in the ab plane and 1.83 along c, with a root mean square of 3.63. On their own k-mesh, these sums have 0.42 states per eV and atom at the Fermi level.", "The resistivity times λ is 14.1 × 10⁻¹⁶ Ω m² in the ab plane and 71.1 along c, with a harmonic mean of 19.3."]}, "run_times": {"this_property": ["r²SCAN single point with band energies (10 atoms, 256 k-points, bands at 50 k-points): 22 s on 4 vCPUs (AMD EPYC).", "r²SCAN single point with band energies, 4 runs (10 atoms, 256 k-points): from 12 s (bands at 115 k-points) to 32 s (bands at 320 k-points) on 16 vCPUs (AMD EPYC), summing to 90 s.", "BoltzTraP2, band interpolation and Boltzmann transport, 3 runs (10 atoms): from 3 s (7 bands, 50 irreducible k-points) to 5 s (9 bands, 252 irreducible k-points) on 4 vCPUs (AMD EPYC), summing to 12 s.", "Together these used 26 vCPU-minutes."]}}